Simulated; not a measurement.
{"formula": "Gd2O3", "space_group": "Ia-3", "property": "effective masses", "method": {"name": "r²SCAN without spin–orbit coupling or phonons, as the bare bands' conductivity masses, averaged over each edge's carriers at 300 K", "program": "The DFT code and BoltzTraP2 26.3.1"}, "notes": ["The distance to the next band is the least at one k-point, among the states within 0.1 eV of the edge.", "The masses are averaged over magnetic domains.", "A density-of-states mass is that of one band with both spins which would hold as many carriers.", "Spin–orbit coupling on its heavy atoms can change the masses markedly.", "The moments are held in their order, which a real crystal may have lost at 300 K. Another order, even of nearly the same energy, can halve or double a heavy mass.", "The remaining notes are on the crystal's structure and ground state.", "The gap in r²SCAN is typically 20 to 30% too narrow, by our tests.", "r²SCAN can choose the wrong magnetic order, or give one to a crystal that really has none."], "caution": "Some of these results are doubtful; see the notes after them.", "structure": {"cell": {"a": 10.801}, "sites": [["Gd", "8a", 0, 0, 0], ["Gd", "24d", 0.2814, 0, 0.25], ["O", "48e", 0.0993, 0.1408, 0.6293]], "relaxed_in": "r²SCAN", "starting_structure": "a measured one from the Crystallography Open Database"}, "values": {"electron_mass_mₑ": 0.64, "electron_density_of_states_mass_mₑ": 0.39, "effective_density_of_conduction_states_at_300_K_per_cm3": 6.1e+18, "conduction_bottom_at": "Γ", "distance_to_the_next_conduction_band_of_its_spin_eV": 0.34, "distance_to_the_conduction_bottom_of_the_other_spin_eV": 0.2, "hole_mass_mₑ": 4.9, "hole_density_of_states_mass_mₑ": 3.9, "effective_density_of_valence_states_at_300_K_per_cm3": 2e+20, "valence_top_at": "H", "distance_to_the_next_valence_band_of_its_spin_eV": 0.0, "distance_to_the_valence_top_of_the_other_spin_eV": 0.05}, "ground_state": {"method": "r²SCAN", "program": "dft", "energy_above_hull_meV_per_atom": 0, "magnetic_order": "ferrimagnetic", "kind_of_order_is_decided_in_this_method": false}, "notes_on_the_results": {"notes": ["The remaining notes are on the crystal's structure and ground state.", "The magnetic order is undecided, since the lowest states are too close to rank with confidence. Its opposed Gd moments are equal, as in an antiferromagnet, and it counts as ferrimagnetic only because no symmetry relates their sites."], "on_the_method": {"known_error": "We have no test on magnets or on bands as narrow as its holes', whose masses depend strongly on the functional, and whose real carriers often hop as small polarons."}}, "run_times": {"this_property": ["r²SCAN single point with band energies, 9 runs (40 atoms, 4×4×4 k-mesh, spin-polarised): from 2.7 min (bands at 88 k-points) to 9.3 min (bands at 160 k-points) on 16 vCPUs, summing to 49 min.", "BoltzTraP2, band interpolation and Boltzmann transport (40 atoms, 31 bands, 433 irreducible k-points): 7 s on 4 vCPUs (Intel Xeon).", "Together these used 13 vCPU-hours."]}}